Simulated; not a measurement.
{"formula": "Ca2InNbO6", "space_group": "P2_1/c", "property": "large polarons", "method": {"name": "r²SCAN, by Fröhlich's model and Feynman's solution of it, from the band masses, the Born charges and the vibrations at Γ", "program": "dft", "known_error": "In our tests on six simple semiconductors and halides, the electrons' coupling lay within 20% of the value that follows from measurements in five (listed by Devreese, arXiv:cond-mat/0004497) and was half of it in CuCl (whose measured phonon we took from memory), and holes, edges of d or f bands and compounds of Pb, Bi or Po weren't tested."}, "notes": ["Spin–orbit coupling is left out. Where an edge is made of the levels of In, other than s levels, it can change that carrier's mass severalfold, and the other values change with the mass.", "Masses are in electron masses, at the polar phonons' energy from each band edge, and α is the Fröhlich coupling. The model leaves out short-range forces, which can trap a carrier whatever its α.", "Here k is in the reciprocal vectors of the cell that is given.", "The remaining notes are on the crystal's structure and ground state.", "In a wide-gap oxide of Ti, V, Nb, Ta, Mo or W, the gap in r²SCAN is typically 0 to 15% below the measured edge of absorption, by our tests."], "structure": {"cell": {"a": 5.512, "b": 5.722, "c": 9.634, "beta": 124.74}, "sites": [["Ca", "4e", 0.2327, 0.0552, 0.7473], ["In", "2a", 0, 0, 0], ["Nb", "2d", 0.5, 0, 0.5], ["O", "4e", 0.1564, 0.1897, 0.4486], ["O", "4e", 0.2547, 0.7123, 0.4403], ["O", "4e", 0.3669, 0.0407, 0.2609]], "relaxed_in": "r²SCAN", "starting_structure": "a calculated one from the Open Quantum Materials Database"}, "values": {"electron_frohlich_coupling": 2.65, "electron_polaron_binding_meV": 197, "electron_polaron_mass_m_e": 1.7, "hole_frohlich_coupling": null, "hole_polaron_binding_meV": null, "hole_polaron_mass_m_e": null, "mean_longitudinal_polar_phonon_meV": 72}, "ground_state": {"method": "r²SCAN", "program": "dft", "energy_above_hull_meV_per_atom": 0, "magnetic_order": "none"}, "notes_on_the_results": {"notes": ["ε∞ is 4.38 and ε₀ is 26.8, and 1/ε∞ − 1/ε₀, as a mean over directions, is 0.190. The longitudinal polar modes that screen most lie between 34 and 91 meV.", "Electrons, at Γ: the conductivity mass is 0.96, and α uses ⟨√m⟩² = 0.98. Summed over the polar modes, α is 2.65, and with a mean phonon of 72 meV the length √(ħ/2mω) is 7.4 Å. The polaron is bound by 197 meV, and its mass is 1.7. Another valley at the zone-boundary point k = (0.5, 0.5, −0.5), 0.10 eV further from the gap, is left out.", "Holes, at a point near k = (0.26, 0.32, −0.37): the conductivity mass is 2.9, and α uses ⟨√m⟩² = 3.8. Summed over the polar modes, α is 5.21, and with a mean phonon of 71 meV the length √(ħ/2mω) is 3.8 Å. The polaron is bound by 402 meV, and its mass is 20. With the band's anisotropy, the coupling is taken to add to the polaron's mass as α = 6.02 would in a round band. By direction and band, the masses run from about 1.5 to 9.4 or more, so one mass stands for them only roughly. The polaron's mass is unsure, since at so strong a coupling it rises steeply with any error in α, and the carrier may trap itself. None of these numbers for the holes counts as a value, since in r²SCAN another valley at the zone-boundary point k = (0.5, 0, 0), or a flat stretch of the band, lies within 0.05 eV of their edge, and the model leaves that out."]}, "run_times": {"this_property": ["r²SCAN DFPT Γ-point phonons, permittivity and Born charges with their ground state (20 atoms, 36 k-points, further k-points of its own for the field's response): 53 s on 16 vCPUs (AMD EPYC).", "r²SCAN single point with band energies, 2 runs (20 atoms, 36 k-points): 15 s (bands at 105 k-points) and 22 s (bands at 393 k-points) on 16 vCPUs (AMD EPYC).", "r²SCAN single point with band energies, 6 runs (20 atoms, 36 k-points): from 9 s to 17 s (both of those: bands at 5 k-points) on 4 vCPUs (AMD EPYC), summing to 76 s.", "Together these used 29 vCPU-minutes."]}}